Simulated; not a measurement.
{"formula": "Ti5VGa2", "space_group": "P-4m2", "property": "magnetic moments under pressure", "method": {"name": "r²SCAN, from cells of slightly less and more volume with the shape and atoms relaxed, at 0 K", "program": "dft", "known_error": "In our tests of r²SCAN on three strongly magnetic metals, the net moment's fall with pressure was within 12% of the measured one in two of them, but three times too small in YFe₂, and in 29 crystals whose d ln m/d ln V was 1 or more, another meta-GGA found no magnetic order in half, and typically differed by a factor of two in the rest."}, "notes": ["The remaining notes are on the crystal's structure and ground state.", "r²SCAN can give a metal moments that are too large, or that the real one lacks, and can choose the wrong order."], "caution": "The crystal's structure or ground state is in some doubt; see the notes after the results.", "values": {"log_moment_slope_with_log_volume": 2.34, "hydrostatic_bulk_modulus_GPa": 119}, "structure": {"cell": {"a": 5.029, "c": 5.028}, "sites": [["Ti", "1a", 0, 0, 0], ["Ti", "4k", 0.2485, 0.5, 0.2559], ["V", "1d", 0, 0, 0.5], ["Ga", "2g", 0, 0.5, 0.7502]], "relaxed_in": "r²SCAN", "starting_structure": "a calculated one from the Open Quantum Materials Database"}, "ground_state": {"method": "r²SCAN", "program": "dft", "energy_above_hull_meV_per_atom": 33, "magnetic_order": "antiferromagnetic"}, "notes_on_the_results": {"notes": ["With 2% less and more volume (steps of 0.02 in ln V), and the shape and atoms relaxed, in the same magnetic order, the pressure changes by +2.48 and −2.29 GPa, which is a bulk modulus of 119 GPa. Each 1% of volume changes a by 0.34% and c by 0.32%.", "The integral of the spin density's size, which is 0.58 μB per atom, changes by −4.71% when squeezed and by +4.64% when stretched, so d ln m/d ln V is 2.34.", "The remaining notes are on the crystal's structure and ground state.", "In its magnetic order, a distortion strains the crystal by up to 0.4%, which is averaged out in the structure that is given."]}, "run_times": {"this_property": ["r²SCAN relaxation in a fixed cell, 6 runs (16 atoms, 392 k-points, spin-polarised): from 57 s to 2.2 min (both of those: 3 steps) on 16 vCPUs, summing to 11 min."]}}